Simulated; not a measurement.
{"formula": "Cs2GaH3P4O14", "space_group": "P2_1/c", "property": "surface energy and band edges", "of": {"face": "(0 0 1)", "termination": "O, with H at 0.17 Å beneath it as cut"}, "method": {"name": "r²SCAN on a slab, with HSE06 for the band edges that are marked so", "program": "dft", "known_error": "In our tests on ten faces, ionisation energies were on average 0.4 eV off in HSE06 and 0.8 in r²SCAN, and up to 1.1 and 1.7 too low (MgO), and seven faces' affinities 0.3 and 0.4 eV off on average, and up to 0.9 and 1.2; the surface energy is untested."}, "notes": ["The cut breaks 14.8 Cs–O (3.19 to 3.68 Å) bonds per nm², besides 4.9 H···O (1.53 Å) hydrogen bonds, for the two new faces together.", "The slab is bare and stoichiometric. A learned potential (PET-OMat) chose its cut and starting positions, from which r²SCAN relaxed it, with its middle held. A reconstruction may have been missed.", "The remaining notes are on the crystal's structure and ground state.", "The gap in r²SCAN is typically 20 to 30% too narrow, by our tests."], "caution": "Some of these results are doubtful; see the notes after them.", "values": {"surface_energy_J_per_m2": 0.26, "ionisation_energy_eV": 6.07, "electron_affinity_eV": 0.14, "ionisation_energy_hse06_eV": 6.93, "electron_affinity_hse06_eV": -0.16, "tensile_surface_stress_averaged_over_directions_N_per_m": 0.2, "outer_atoms_move_out_from_slab_middle_A": {"O": -0.86}}, "structure": {"cell": {"a": 5.089, "b": 7.975, "c": 17, "beta": 100.11}, "sites": [["Cs", "4e", 0.0208, 0.0938, 0.6357], ["Ga", "2a", 0, 0, 0], ["H", "2d", 0.5, 0, 0.5], ["H", "4e", 0.3443, 0.6866, 0.232], ["P", "4e", 0.3363, 0.5672, 0.6746], ["P", "4e", 0.4683, 0.224, 0.958], ["O", "4e", 0.1254, 0.0212, 0.1159], ["O", "4e", 0.2085, 0.7275, 0.7064], ["O", "4e", 0.2, 0.2055, 0.9841], ["O", "4e", 0.3033, 0.6409, 0.4864], ["O", "4e", 0.4381, 0.1395, 0.8714], ["O", "4e", 0.4738, 0.5899, 0.0545], ["O", "4e", 0.4725, 0.0373, 0.2424]], "relaxed_in": "r²SCAN", "starting_structure": "a calculated one from the Materials Project", "slab": {"atoms": 96, "thickness_A": 33.5, "surface_cell": {"a": 5.09, "b": 7.98, "gamma": 90.0}}}, "ground_state": {"method": "r²SCAN", "program": "dft", "energy_above_hull_meV_per_atom": 0, "magnetic_order": "none"}, "notes_on_the_results": {"notes": ["Relaxing moves H atoms by up to 2.3 Å, so the values are of a face that has rearranged, and may no longer end as it was cut."]}, "run_times": {"this_property": ["The learned potential PET-OMat, first guess at the structure, which DFT may not use (48 atoms): 19 s on 4 vCPUs (AMD EPYC).", "The learned potential PET-OMat, screening and relaxations of candidate slabs, 6 runs: from 11 s (at most 128 atoms) to 19 min (at most 200 atoms, 9 faces) on 16 vCPUs (Intel Xeon), summing to 41 min.", "r²SCAN relaxation in a fixed cell, 6 runs (cell with vacuum): from 69 s (48 atoms, 12 k-points, 9 steps) to 9.1 min (240 atoms, 3 k-points, 16 steps) on 16 vCPUs (Intel Xeon), summing to 26 min.", "r²SCAN single point, 15 runs: from 15 s (48 atoms, 24 k-points) to 10 min (144 atoms, 33 k-points, cell with vacuum) on 16 vCPUs (Intel Xeon), summing to 42 min.", "r²SCAN single point (48 atoms, 6 k-points, cell with vacuum): 60 s on 4 vCPUs (Intel Xeon).", "r²SCAN single point with band energies, 4 runs: from 12 s (48 atoms, 18 k-points, bands at 1 k-point) to 10 min (240 atoms, 6 k-points, bands at 10 k-points, cell with vacuum) on 16 vCPUs (Intel Xeon), summing to 22 min.", "r²SCAN single point with band energies (48 atoms, 8 k-points, bands at 1 k-point): 19 s on 4 vCPUs (Intel Xeon).", "HSE06 single point, 2 runs (48 atoms): 25 s (8 k-points) and 69 s (6 k-points, cell with vacuum) on 16 vCPUs (Intel Xeon).", "Together these used 36 vCPU-hours.", "These runs were for 5 cuts of its faces together."]}}